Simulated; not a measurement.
{"formula": "RbScS2", "space_group": "R-3m", "property": "dielectric response", "method": {"name": "r²SCAN perturbation theory, at 0 K", "program": "dft", "known_error": "In our tests against measurements, in r²SCAN, electronic permittivities over 5, in transition metals' compounds, were typically 16% too high (12 crystals), and static ones under 20 in those compounds were 13% off (10, mostly measured at room temperature)."}, "notes": ["The indices and the reflectance, at normal incidence, hold well below the gap and above the vibrations, and the polarisability is by Clausius and Mossotti's relation. A single permittivity is a mean over directions, and the single index and the reflectance follow from the mean electronic permittivity. The principal indices are listed lowest first, and the birefringence is their spread.", "Tensors have x along a and y in the plane of a and b, and a Born tensor is that of the atom at its site's listed position, with a row for each direction of the field.", "The listed frequencies are harmonic, at Γ and transverse, with each degenerate set given once. Stability away from Γ wasn't calculated.", "The remaining notes are on the crystal's structure and ground state.", "The gap in r²SCAN is typically 20 to 30% too narrow, by our tests."], "caution": "Some of these results are doubtful; see the notes after them.", "values": {"static_permittivity": 13.1, "electronic_permittivity": 5.11, "ionic_permittivity": 8.04, "refractive_index": 2.26, "principal_refractive_indices": [2.049, 2.359, 2.359], "birefringence": 0.311, "reflectance_below_the_gap": 0.149, "electronic_polarisability_Å3_per_formula_unit": 13.4, "static_permittivity_tensor": [[15.8, 0, 0], [0, 15.8, 0], [0, 0, 7.76]], "electronic_permittivity_tensor": [[5.57, 0, 0], [0, 5.57, 0], [0, 0, 4.2]], "born_charges_e": [{"site": "Rb", "mean": 1.33, "tensor": [[1.02, 0, 0], [0, 1.02, 0], [0, 0, 1.96]]}, {"site": "Sc", "mean": 3.46, "tensor": [[4.38, 0, 0], [0, 4.38, 0], [0, 0, 1.63]]}, {"site": "S", "mean": -2.4, "tensor": [[-2.7, 0, 0], [0, -2.7, 0], [0, 0, -1.8]]}], "infrared_active_frequencies_cm-1": [87, 141, 210, 331], "permittivity_that_each_adds": [0.07, 0.88, 6.78, 0.31], "other_optical_frequencies_cm-1": [213, 294], "highest_polar_longitudinal_frequency_cm-1": 369}, "structure": {"cell": {"a": 3.85, "c": 22.754}, "sites": [["Rb", "3a", 0, 0, 0], ["Sc", "3b", 0, 0, 0.5], ["S", "6c", 0, 0, 0.2278]], "relaxed_in": "r²SCAN", "starting_structure": "a measured one from the Crystallography Open Database"}, "ground_state": {"method": "r²SCAN", "program": "dft", "energy_above_hull_meV_per_atom": 0, "magnetic_order": "none"}, "notes_on_the_results": {"notes": ["The k-mesh may be coarse for the vibrations. It wasn't refined further, since a small error in their forces would change the static permittivity by under 4%.", "Of the 8.04 that the ions add to the mean permittivity, 6.78 comes from the vibration at 210 cm⁻¹ (kinetic energy 51% Sc and 48% S) and 0.88 from that at 141 cm⁻¹ (56% Rb, 31% S and 13% Sc). The polar vibrations' mean frequency, weighted by what each adds and taken over inverse squares, is 199 cm⁻¹.", "The lowest optical vibration's kinetic energy is 55% Rb, 26% Sc and 19% S, and the highest one's 64% Sc and 36% S.", "The structure's symmetry forbids piezoelectricity."]}, "run_times": {"this_property": ["r²SCAN DFPT Γ-point phonons, permittivity and Born charges with their ground state (4 atoms, 196 k-points, further k-points of its own for the field's response): 26 s on 4 vCPUs (AMD EPYC)."]}}